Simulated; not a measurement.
{"formula": "Sr3Ca4Mg", "space_group": "P4/mmm", "property": "optical response and colour of a metal", "method": {"name": "r²SCAN", "program": "dft", "known_error": "In our tests on 21 metals, its reflectance near 633 nm missed the measured one by 4 percentage points in the median, but by 19 to 28 in copper, TiN and AuAl₂, and in an earlier test by 38 in VN."}, "notes": ["The spectrum is that of independent particles, without local fields or spin–orbit coupling. The free electrons' damping isn't calculated, but taken as 0.1 eV. The transitions between bands are smeared by 0.1 eV, and their lifetimes, which would smooth peaks and dips, are left out.", "A reflectance is a flat surface's at normal incidence, and the colour is that of its mirror reflection in daylight. They and ε are means over polarisations. The film is free-standing and has that mean ε, and the sunlight is AM1.5G. The sphere is far smaller than the wavelength, and a value for a range is a mean over photon energy.", "The lowest plasmon is taken as the first energy at which ε₁ rises through zero with an ε₂ under 2, or under 5 if that zero is sharp. The strongest peak of energy loss can lie far higher."], "structure": {"cell": {"a": 4.12, "c": 21.231}, "sites": [["Sr", "1a", 0, 0, 0], ["Sr", "2g", 0, 0, 0.2745], ["Ca", "2h", 0.5, 0.5, 0.1369], ["Ca", "2h", 0.5, 0.5, 0.4111], ["Mg", "1b", 0, 0, 0.5]], "relaxed_in": "r²SCAN", "starting_structure": "a calculated one from the Alexandria database"}, "values": {"unscreened_plasma_energy_of_free_electrons_eV": 3.35, "least_unscreened_plasma_energy_over_polarisations_eV": 3.08, "polarisation_of_plasmon_and_onset": "across c", "lowest_plasmon_eV": 4.17, "interband_onset_eV": null, "width_of_clear_window_above_plasmon_eV": 0.0, "reflectance_percent": {"450 nm": 59, "550 nm": 75, "633 nm": 77, "650 nm": 77}, "permittivity_at_633_nm": {"ε1": -9.3, "ε2": 4.6}, "interband_ε2": {"0.5 eV": 55, "0.75 eV": 27, "1 eV": 16, "1.25 eV": 15, "1.5 eV": 10, "2 eV": 4.1, "3 eV": 2.5, "5 eV": 2.2}, "plasmonic_quality_−ε1/ε2_at_633_nm": 2.0, "colour_CIELAB": {"L*": 89, "a*": -2, "b*": 12, "C*": 13}, "sunlight_absorbed_by_an_opaque_piece_percent": 27, "daylight_through_a_10_nm_film_percent": 64, "width_of_hyperbolic_range_eV": 0.0, "absorption_of_a_small_sphere_in_water_um2_per_um3": {"400 to 700 nm": 74, "700 to 1350 nm": 6.4}, "mean_interband_ε2_from_800_to_2500_nm": 21}, "ground_state": {"method": "r²SCAN", "program": "dft", "energy_above_hull_meV_per_atom": 33, "magnetic_order": "none"}, "notes_on_the_results": {"notes": ["The free electrons' plasma energy is 3.35 eV (3.5 across c and 3.1 along c). The plasmon is given for light polarised across c, where the crystal conducts best. With the transitions between bands, the lowest plasmon lies at 4.17 eV, where that polarisation's ε₁ rises through zero and ε₂, with the free electrons' part, is 1.7. By axis, the lowest plasmons are: 4.17 eV across c and 4.40 eV along c.", "Up to 8 eV, the mean ε₂ of the transitions between bands has a local peak of 2.6 at 5.6 eV. For light polarised across c, the ε₂ of the transitions between bands is already over 1 at 0.3 eV, the lowest energy that is looked at, so no onset is given. It is over 1 at the plasmon, so no clear window, in which it would stay under 1, opens there.", "Between 0.5 and 5 eV, a small sphere of it in water absorbs with its most prominent peak at 2.72 eV, where its cross-section for each volume is 123 μm² per μm³ and ε is −3.7 + 2.1i for the polarisation that absorbs most. The sphere's plasmon needs ε₁ near −3.5 and a small ε₂.", "From 5.07 eV to 5.51 eV, ε₁ is negative for one polarisation and positive for another, and that is the widest of several such stretches. But to count as hyperbolic it has to be larger in size than ε₂ in both, and no such range is 0.05 eV wide. Within that stretch it comes nearest at 5.23 eV, where ε is −0.30 + 2.4i across c and 0.32 + 2.5i along c."]}, "run_times": {"this_property": ["r²SCAN single point with independent-particle optics (8 atoms, 162 k-points, 171 bands, k·p interpolation between the k-points): 2.3 min on 4 vCPUs (AMD EPYC)."]}}